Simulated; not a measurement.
{"formula": "C12H10MgO5S", "space_group": "C2/c", "property": "point defect", "of": {"defect": "S vacancy"}, "method": {"name": "r²SCAN+rVV10 supercell at one k-point, searched from several starting structures in PBEsol, corrected for its size, and set against HSE06's band edges", "program": "VASP 6.6.1, with our DFT code for the band edges and the permittivity, and pydefect 0.10.1 for the correction", "known_error": "Seven anion vacancies' levels were 0.6 eV from measured ones on average; formation energies were 0.5 eV off for Schottky and Frenkel pairs, nearly all in halides, and a like calculation of neutral oxygen vacancies was 0.8 eV off."}, "notes": ["Charges from +2 to −2 were calculated, in a supercell of 116 atoms whose images lie 11.4 Å apart. There, at one mean-value k-point, away from Γ, VASP relaxed 15 defect structures with PBEsol, and then, with r²SCAN+rVV10, the best at each charge that the defect held. A relaxation stops, often at its first step in the second functional, once it is predicted to gain under 4 meV more in the first or 8 meV in the second, and that gain is counted. One that runs out of steps may have up to 50 meV left. The size correction (after Kumagai and Oba) uses a static permittivity of 3.4 to 4.6 by axis.", "Each charge's spin was chosen at a k-point that splits degenerate levels, and in PBEsol unless another came close there, so a higher one may be the true one. Only the nearest neighbours are listed, so longer bonds may be left out.", "The remaining notes are on the crystal's structure and ground state.", "The gap in r²SCAN+rVV10 is typically 20 to 30% too narrow, by our tests."], "caution": "Some of these results are doubtful; see the notes after them.", "values": {"stable_charges": null, "transition_levels": null, "formation_energy_with_fermi_level_at_valence_band_top_eV": null, "formation_energy_with_fermi_level_in_mid_gap_eV": null}, "structure": {"cell": {"a": 12.557, "b": 18.567, "c": 5.943, "beta": 113.77}, "sites": [["Mg", "4e", 0, 0.0246, 0.25], ["H", "8f", 0.0173, 0.1642, 0.1398], ["H", "8f", 0.0685, 0.3651, 0.4327], ["H", "8f", 0.1364, 0.1075, 0.7157], ["H", "8f", 0.1946, 0.3123, 0.1996], ["H", "8f", 0.2361, 0.4464, 0.5176], ["C", "8f", 0.1206, 0.335, 0.8118], ["C", "8f", 0.1325, 0.3721, 0.6192], ["C", "8f", 0.1893, 0.0739, 0.0919], ["C", "8f", 0.2024, 0.1124, 0.9011], ["C", "8f", 0.2033, 0.3427, 0.0522], ["C", "8f", 0.2264, 0.4174, 0.6665], ["O", "4e", 0, 0.1319, 0.25], ["O", "8f", 0.0213, 0.2396, 0.9747], ["O", "8f", 0.0985, 0.0308, 0.0469], ["S", "4e", 0, 0.721, 0.25]], "relaxed_in": "r²SCAN+rVV10", "starting_structure": "a measured one from the Crystallography Open Database"}, "ground_state": {"method": "r²SCAN+rVV10", "program": "our DFT code", "energy_above_hull_meV_per_atom": 212, "magnetic_order": "none"}, "notes_on_the_results": {"notes": ["The band edges are HSE06's, by our DFT code, 4.2 eV apart. Aligned by the mean electrostatic potential, HSE06's valence-band top lies 0.39 eV below r²SCAN+rVV10's, and its conduction-band bottom 0.34 eV above r²SCAN+rVV10's, whose gap is 3.45 eV with the supercell's settings. Unless it is said below, a deep level stays put while those edges move, so its depth changes by that edge's shift.", "The defect's levels aren't settled, since at a charge of +2 and −2 the whole cell rearranged. Started from the same rearrangement, the perfect supercell gains nothing that matters in PBEsol, so the rearrangement is the defect's own, and reaches too far for this cell.", "The study goes on without counting those runs of the defect, so none of the numbers below is settled. That leaves no calculated state at a charge of +2 and −2, though one there may be stable. It may lie far lower, so any formation energy below may be far too high, and any charge beyond those that were calculated is a guess. As the Fermi level rises through the gap, the defect's charge goes from +1 to 0, then −1. (+1/0) lies 0.30 eV above the valence-band top and 3.88 eV below the conduction-band bottom. (0/−1) lies 2.54 eV above the valence-band top and 1.63 eV below the conduction-band bottom. At a charge of +1 the hole has a wide orbital made of the band's own states, so that hole's energy is counted from the valence-band top, and moves with it from r²SCAN to HSE06. But one of the defect's orbitals is on the border between those that move with their band edge and those that don't, which leaves its donor level (between 3.49 and 3.88 eV below the conduction-band bottom) unsettled.", "At a charge of 0, with two unpaired electrons and 52% of the atoms' spin on two O and two C, one O atom nearby moves 1.3 Å, and then has 1 C at 1.27 Å, while one other O atom moves 1.3 Å, and 4 atoms have between them formed 2 C–O bonds of 1.27 Å. At a charge of −1, with one unpaired electron and 51% of the atoms' spin on two O and two C, one O atom nearby moves 1.3 Å, and then has 1 C at 1.29 Å, while one other O atom moves 1.3 Å, and 4 atoms have between them formed 2 C–O bonds of 1.29 Å. At a charge of +1, with one unpaired electron and 76% of the atoms' spin on four O and four C, one O atom nearby moves 1.4 Å, and then has 1 C at 1.25 Å, while one other O atom moves 1.4 Å, and 4 atoms have between them formed 2 C–O bonds of 1.25 Å.", "Formation energy, not settled: 2.14 eV with the Fermi level in mid-gap (1.84 eV at the valence-band top and 0.50 eV at the conduction-band bottom), with a chemical potential, counted from the element at 0 K, of 0.00 eV for S, in equilibrium with elemental C, elemental S and solid CH₄ from the Materials Project. By these energies the crystal can't form from H₂ and O₂ at 1000 K and 1 bar (−0.71 eV for H and −1.10 eV for O), so, of the growths that its competing phases allow, the one that needs the least of those gases is taken, whether or not it is the best. These energies put the crystal 212 meV per atom above its competing phases of other formulas, so it is taken as level with them, which narrows the chemical potentials' range or fixes them.", "At a charge of −1 the defect can capture a hole from the valence-band top, which frees 2.54 eV. Its luminescence isn't settled, since its levels aren't, so these numbers are only for information. The atoms then move, by 1.1 amu^½ Å in mass-weighted distance, and give 0.37 eV to phonons, so the emission peaks at 2.17 eV. Of that relaxation, 0.17 eV is the correction for the cell's size, mostly for the ions' polarisation beyond it. The motion and its forces are only those within the cell. By the forces that set off that motion, the phonons' mean energy is 130 meV, and so the Huang–Rhys factor is 2.9. That makes the band 0.52 eV wide at half its height in the cold, and 0.52 eV at 300 K. The two states' parabolas cross 3.2 eV up, which is the classical barrier to capture without light. Any error in HSE06's gap passes into these energies.", "At a charge of +2, 0 and −2 at least one starting structure didn't settle, or rearranged the whole cell, and is left out.", "These further numbers aren't settled. States at a charge of +2 and −2 aren't counted, since the whole cell rearranged. If they are counted, then by r²SCAN+rVV10's own states, at +2, +1, 0, −1 and −2, (−1/−2) lies 0.77 eV below the conduction-band bottom, and the uncounted state at a charge of +2 misses being stable by 1.48 eV. A carrier in a wide orbital is counted from its band edge there, and moves with it from r²SCAN to HSE06. The energy of so spread a hole depends on the cell. At its one k-point, the perfect crystal's highest filled level lies 0.05 eV below the valence-band top."]}, "run_times": {"this_property": ["Our DFT code, r²SCAN single point, 2 runs (58 atoms): 7 s (16 k-points) and 17 s (72 k-points) on 16 vCPUs (AMD EPYC).", "Our DFT code, r²SCAN single point with band energies, 3 runs (58 atoms, 16 k-points): from 14 s (bands at 25 k-points) to 50 s (bands at 64 k-points) on 16 vCPUs, summing to 91 s.", "Our DFT code, HSE06 single point with band energies (58 atoms, 10 k-points, bands at 6 k-points): 4.1 min on 16 vCPUs (AMD EPYC).", "Our DFT code, r²SCAN single point with band energies (58 atoms, 45 k-points, bands at 4 k-points): 13 s on 16 vCPUs (AMD EPYC).", "Our DFT code, r²SCAN DFPT Γ-point phonons, permittivity and Born charges with their ground state (58 atoms, 16 k-points, further k-points of its own for the field's response): 2.2 min on 16 vCPUs (AMD EPYC).", "pydefect, finite-size charge corrections, 21 runs: 2 to 4 s each on 4 vCPUs, summing to 54 s.", "Its runs, timed or not, include those on the perfect crystal, and any on an element, but not those behind its hull of competing phases."]}}